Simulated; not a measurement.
{"step": "Ru(cymene)(tmm)* → Ru(tmm)* + cymene*", "covered_by": "CO*, 12 in the cell, or 7.5 a nm²", "abbreviations": {"tmm": "trimethylenemethane, C4H6", "cymene": "p-cymene, C10H14"}, "face": "Ru(0001)", "about": "Part of a network of reactions for the thermal atomic layer deposition of Ru on itself. The slab was cut from the crystal at rev-vdW-DF2's lattice (a = 2.711, c = 4.276 Å), and is 6.4 Å thick, with its lowest 50% of atoms held. In rev-vdW-DF2's tests of this slab with Cl, CO and an adatom, a finer k-mesh than the energies' moved an energy of adsorption by up to 0.01 eV (0.5%), a wider cell (where the site was the same) by 0.01 eV (0.6%), and more held layers by 0.07 eV (3.3%), where the percentages are of those energies' mean size.", "method": "Plane-wave PAW DFT in our DFT code. rev-vdW-DF2 made the structures and vibrations, from starts that learned potentials proposed, and r²SCAN+rVV10, optB88-vdW and RPBE are single points on those structures. optB88-vdW is close kin to rev-vdW-DF2, so their agreement shows little. RPBE has no dispersion, so it binds large fragments too weakly, to the slab and to each other. A star marks what is adsorbed. Energies are electronic, with no zero-point energy unless they say so. PET-MAD ran with D3 dispersion. The slab is Ru100, with its lowest 50 atoms held, in a cell of 1.59 nm² by 27.5 Å, with a dipole correction. Its k-mesh is 2×2 shifted for structures and 3×3 shifted for energies, which are extrapolated from a Gaussian smearing of 0.2 eV. Each energy had a search for lower electronic states. rev-vdW-DF2's also tested for a magnet, and the other methods have spin only where it found one. In a bond or a structure the slab's atoms are marked (s) and the layer's (l), and z is from the slab's highest atom under the layer alone. Atoms count as bonded within 1.22 times the sum of their covalent radii plus 0.1 Å, and hollows of different stacking aren't told apart. Wavenumbers are with the slab held still, so by the reduced mass the stretch of a bond to one of its atoms is too low, by up to about half where that atom is much the lighter. The layer is held still too, so the stretch of a heavy atom's bond to one of its light atoms can be several times too low. The layer's copies are spectators, and whatever the equation names is added to them. Every structure has that same count, which stay whole on the slab but are arranged anew, and its energy is taken against the layer alone, as its own search arranged it, which needn't be the lowest way. What is added can squeeze the spectators into the rest of a small cell, which can cost more than on a wide face at this coverage. Only a metal atom that is added, bare or in a complex, may bond to spectators, and not if one of its ligands is their like. Any other bond to one counts as another species, and so as another step. Whether such a layer would form, or last at a process's temperature, isn't tested here. Each reactant and product is at its lowest found, in a cell of its own with the whole layer. But Ru(cymene)(tmm)* was sought by landing the free molecule, so a lower form may lie behind a barrier. A path may pass through such a form, and the values still count from the given one.", "the_layer_alone_in_rev-vdW-DF2": {"copies_by_their_bonds": {"C to 1 Ru": 9, "C to 3 Ru": 3}}, "search": "The learned potential PET-MAD began 32 scans, and refined the lowest. Another search began from a low pose of Ru(cymene)(tmm)* that DFT had relaxed. DFT tried only the lowest few paths, and a lower one may exist. Moves between sites, of the spectators too, are taken to be faster than the step.", "known_errors": ["Against 15 barriers of small molecules on Ru, Rh, Ir and NiAl, derived from measurements (three are those of functionals that match molecular beams, one of them RPBE), the mean absolute error was 0.41 eV (46% of the mean size) in rev-vdW-DF2, 0.50 (55%) in r²SCAN+rVV10, 0.35 (39%) in optB88-vdW and 0.16 (18%) in RPBE. On average rev-vdW-DF2 put the 7 from the gas 0.56 eV (77%) too low, the 5 splittings on the surface 0.29 eV (31%) too low and the 3 recombinations 0.28 eV (22%) too high. In rev-vdW-DF2, 29 differences between them of over 0.2 eV (0.87 on average) were 58% off, and 86% had the right sign. So rev-vdW-DF2 missed our pass mark (0.2 eV and 25%, with differences under 50% off and 85% right in sign). RPBE met it. Trends between faces are barely tested. No measured case had a halogen, a precursor or a large ligand, or was on Mo or a silicide.", "In all 26 whole reactions that were checked against tabulated enthalpies (of metal halides, carbonyls and RuO₄), all four methods put the way from the gaseous precursor to the film too far uphill, by a mean 1.6 to 1.9 eV a molecule (47% to 57% of the mean size). Their spread doesn't show this error, and how it's shared among the steps is unknown.", "That check is of clean faces. Among spectators only two values were checked, water's binding among O on Ru and CO's barrier to burning among O on Rh (with 0.44 of a layer, against the measured 0.5), and the mean absolute error was 0.18 eV (20% of the mean size) in rev-vdW-DF2, 0.33 (37%) in r²SCAN+rVV10, 0.18 (21%) in optB88-vdW and 0.27 (30%) in RPBE. These are too few for a pass.", "A lower arrangement may exist. A fragment that is no step's reactant has seldom had such a start.", "Of 161 random states and tops on covered faces, a search twice as long from another seed found one lower by over 0.1 eV for 29 (18%), by 1.12 eV at most, and only a higher one for 25. It found one for 1 of the 2 that had none.", "In 14 random cases with no spin in the narrower cells, VASP's r²SCAN+rVV10 gave the saddles' heights over their two ends within 0.008 eV of this program's on average (1.0% of their mean size), and 0.04 eV at worst."], "outcome": "The top is a saddle that was converged on DFT's forces, with a negative curvature along its mode. DFT relaxations from its two sides gave the structures before and after it. Those could stop at 0.05 eV/Å, so either may be a shelf and no true minimum. It's the highest point of a path of several stages, not all of which DFT followed. The reactants are still whole on both sides of this saddle, so it only changes how they're bound. ", "top_above_the_reactants_eV": {"covered": {"rev-vdW-DF2": 1.3, "r²SCAN+rVV10": 1.22, "optB88-vdW": 1.44, "RPBE": 2.7, "range": "1.48 eV, 89% of their mean size (0.22 eV without RPBE)"}, "clean": {"rev-vdW-DF2": 0.88, "r²SCAN+rVV10": 0.87, "optB88-vdW": 0.88, "RPBE": 0.69}}, "top_above_the_free_molecule_eV": {"covered": {"rev-vdW-DF2": -0.53, "r²SCAN+rVV10": -1.02, "optB88-vdW": -0.4, "RPBE": 4.13, "range": "5.15 eV, 339% of their mean size (0.62 eV without RPBE)", "signs": "differ, but only by RPBE's"}, "clean": {"rev-vdW-DF2": -0.92, "r²SCAN+rVV10": -1.41, "optB88-vdW": -0.85, "RPBE": 1.73}}, "rise_of_the_top_from_the_clean_face_eV": {"rev-vdW-DF2": 0.39, "r²SCAN+rVV10": 0.39, "optB88-vdW": 0.45, "RPBE": 2.41, "range": "2.02 eV, 222% of their mean size (0.06 eV without RPBE)", "signs": "agree"}, "rates": {"about": "By transition-state theory, at kT/h over the highest in free energy of the top and the two sides, with no tunnelling, diffusion or count of equivalent paths. Where two fragments meet, a constant is per site, and is to be multiplied by both coverages. The adsorbate's atoms vibrate harmonically on a rigid slab, with imaginary modes and those under 50 cm⁻¹ raised to that, which understates the entropy of what is loosely bound. They leave out the layer's own vibrations and the entropy of its arrangements. The products apart have no energy here, so no rise to them is counted.", "°C": [200, 300, 400], "forward": {"rev-vdW-DF2_zero_point_change_to_the_top_eV": -0.08, "rev-vdW-DF2_prefactor_over_the_top_at_300_°C_per_s": "3.9e+11", "log10_rate_constant_per_s": {"rev-vdW-DF2": [-1.4, 0.8, 2.4], "r²SCAN+rVV10": [-0.5, 1.6, 3.1], "optB88-vdW": [-2.9, -0.4, 1.4], "RPBE": [-16.3, -11.4, -8.0], "range": [15.8, 13.0, 11.1], "range_without_RPBE": [2.4, 2.0, 1.7]}}, "from_the_gas": {"about": "Of an ideal gas that is trapped at every collision, and then either leaves or takes this step, on 15 sites a nm². It assumes a free way to where the path begins, which may be a ready hole in the layer, so the real chance may be orders of magnitude lower.", "collisions_per_site_and_s_at_10_Pa": [4700.0, 4300.0, 4000.0], "log10_chance_per_collision_if_the_way_in_is_free": {"rev-vdW-DF2": [-1.4, -2.4, -3.1], "r²SCAN+rVV10": [0.0, 0.0, -0.1], "optB88-vdW": [-2.8, -3.6, -4.1], "RPBE": [-51.1, -43.4, -38.0], "range": [51.1, 43.4, 37.9], "range_without_RPBE": [2.8, 3.6, 4.0]}}}, "in_rev-vdW-DF2": {"apart": {"Ru(cymene)(tmm)*": "C to 1 Ru (×2)"}, "along_the_path": {"before": {"eV_against_the_top_on_the_structures_mesh": -0.7, "parting_Ru1–C19_Å": 2.25, "bonded": "H to 1 Ru; C to 1 Ru (×3)"}, "top": {"eV_against_the_top_on_the_structures_mesh": 0.0, "parting_Ru1–C19_Å": 2.27, "bonded": "C to 1 Ru (×4)"}, "after": {"eV_against_the_top_on_the_structures_mesh": -0.37, "parting_Ru1–C19_Å": 2.2, "bonded": "C to 1 Ru (×5); Ru to a spectator's O"}}, "at_the_top": {"bonds_to_the_slab_Å": {"C17–Ru(s)": [2.3], "C21–Ru(s)": [2.21], "C32–Ru(s)": [2.39], "C34–Ru(s)": [2.23]}, "own_bonds_Å": {"Ru1–C2": 2.14, "Ru1–C5": 2.04, "C2–C5": 1.45, "Ru1–C6": 2.15, "C5–C6": 1.44, "Ru1–C9": 2.17, "C5–C9": 1.44, "C12–C16": 1.5, "Ru1–C17": 2.27, "C16–C17": 1.44, "Ru1–C19": 2.27, "C17–C19": 1.45, "C19–C21": 1.45, "C21–C22": 1.52, "C22–C24": 1.51, "C22–C28": 1.54, "Ru1–H30": 1.97, "C21–C32": 1.43, "C16–C34": 1.44, "C32–C34": 1.46}, "bader_charge_e": 0.38, "bader_charges_e": {"Ru1": 0.63, "C2": -0.11, "C5": -0.06, "C6": -0.1, "C9": -0.11, "C12": -0.0, "C16": -0.05, "C17": -0.22, "C19": -0.21, "C21": -0.09, "C22": 0.08, "C24": 0.02, "C28": -0.02, "C32": -0.12, "C34": -0.11}, "work_function_eV": {"the_layer_alone": 6.45, "with_it": 5.04}, "wavenumbers_cm-1": "44i 47 53 81 95 110 121 132 154 155 167 169 213 234 261 279 300 303 335 337 347 362 380 394 429 440 443 454 474 495 537 575 620 667 726 742 748 757 760 772 783 809 851 885 892 908 914 928 931 935 938 966 974 992 1003 1011 1014 1024 1084 1093 1107 1146 1168 1232 1244 1266 1295 1307 1322 1326 1333 1347 1358 1364 1373 1379 1390 1414 1427 1436 1440 1449 1454 1460 1514 2534 2626 2728 2765 2913 2939 2966 2978 3018 3027 3029 3039 3042 3044 3046 3080 3097 3105 3121 3132", "to_the_nearest_spectators_Å": ["H18–O(l) 2.02", "H33–O(l) 2.16", "H15–C(l) 2.44"], "structure_Å": "Ru1 0.00 0.00 4.27; C2 -0.80 -0.74 6.11; H3 -1.83 -1.11 6.04; H4 -0.11 -1.37 6.67; C5 -0.58 0.69 6.10; C6 0.80 1.06 5.96; H7 1.57 0.49 6.49; H8 1.06 2.09 5.71; C9 -1.43 1.37 5.16; H10 -2.47 1.04 5.08; H11 -1.23 2.40 4.89; C12 -3.43 0.02 2.64; H13 -3.86 -0.44 3.55; H14 -3.29 1.09 2.80; H15 -4.28 -0.13 1.91; C16 -2.17 -0.68 2.24; C17 -0.95 0.07 2.21; H18 -0.98 1.16 2.29; C19 0.32 -0.62 2.12; H20 1.26 -0.05 2.11; C21 0.39 -2.07 2.16; C22 1.63 -2.63 2.85; H23 2.52 -2.29 2.26; C24 1.68 -4.14 2.97; H25 2.67 -4.47 3.32; H26 1.50 -4.66 2.00; H27 0.91 -4.53 3.66; C28 1.76 -2.02 4.25; H29 0.99 -2.44 4.92; H30 1.76 -0.89 4.24; H31 2.75 -2.23 4.69; C32 -0.84 -2.79 2.07; H33 -0.85 -3.83 2.39; C34 -2.14 -2.11 2.11; H35 -2.95 -2.68 2.57; Ru(s) -1.20 0.11 -0.08; Ru(s) 0.18 -2.30 -0.03; Ru(s) -2.54 -2.24 -0.07; O(l) -1.39 3.13 2.52; O(l) -1.08 -5.96 2.60; C(l) -6.71 0.08 1.84"}}, "notes": ["On the clean face, the saddle's mode hardly changes the reacting Ru–C distance, so it's mainly another motion, such as a turn, a slide or an approach to the slab.", "In RPBE the reactant lies above the free molecule at this structure, so barriers and rates from that state mean little there."], "doubts": ["The barrier to getting through the layer from the gas has no estimate here, and may be what limits this step."], "run_times": ["a search for a fragment's layers with the learned potential PET-MAD (162 atoms): 6,387 s on 16 vCPUs (Intel Xeon).", "anneals by molecular dynamics, and relaxations with a learned potential, and not DFT (124 atoms): 108 s on one shared H100.", "relaxations with a learned potential, and not DFT (124 atoms): 2 s on one shared H100.", "rev-vdW-DF2 relaxation of a slab in our DFT code, 4 runs (124 atoms): 232 to 694 s each on 16 vCPUs (AMD EPYC).", "rev-vdW-DF2 single point on a slab in our DFT code, with a search for lower electronic states, 3 runs (124 atoms): 91 to 3,045 s each on 16 vCPUs (AMD EPYC, Intel Xeon).", "a search for a fragment's poses with the learned potential PET-MAD (135 atoms): 1,266 s on 16 vCPUs (AMD EPYC).", "a search for a step's saddles with the learned potential PET-MAD, 3 runs (135 to 159 atoms): 3,559 to 12,929 s each on 16 vCPUs (AMD EPYC, Intel Xeon).", "a search for a fragment's poses among spectators with the learned potential PET-MAD (159 atoms): 858 s on 16 vCPUs (Intel Xeon).", "rev-vdW-DF2 search for a saddle and its ends in our DFT code, with the learned potential PET-MAD choosing the steps, 2 runs (159 atoms): 24,450 to 25,612 s each on 16 vCPUs (AMD EPYC, Intel Xeon).", "r²SCAN+rVV10 single point on a slab in our DFT code, with a search for lower electronic states, 2 runs (124 to 159 atoms): 962 to 1,275 s each on 16 vCPUs (Intel Xeon).", "optB88-vdW single point on a slab in our DFT code, with a search for lower electronic states, 2 runs (124 to 159 atoms): 215 to 372 s each on 16 vCPUs (Intel Xeon).", "RPBE single point on a slab in our DFT code, with a search for lower electronic states, 2 runs (124 to 159 atoms): 200 to 228 s each on 16 vCPUs (Intel Xeon).", "rev-vdW-DF2 relaxation of a held top in our DFT code, with the learned potential PET-MAD choosing the steps (159 atoms): 545 s on 16 vCPUs (Intel Xeon).", "rev-vdW-DF2 single point on a slab in our DFT code, with a search for lower electronic states (159 atoms): 394 s on 32 vCPUs (AMD EPYC).", "a run of our DFT code that needed more memory, 6 runs (159 atoms): 310 to 1,252 s each on 16 vCPUs (AMD EPYC, Intel Xeon).", "rev-vdW-DF2 force constants of an adsorbate by finite differences in our DFT code, 6 runs (159 atoms): 1,719 to 5,273 s each on 32 vCPUs (AMD EPYC, Intel Xeon)."]}